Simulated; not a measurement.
{"property": "segregation of a dopant, solute or vacancy to a planar fault", "host": "Ru", "host_structure": "hcp", "fault": "I2 stacking fault on (0 0 0 1)", "guest": "Cr on a site of Ru", "series": ["Guests on sites of Ru at the I2 stacking fault on (0 0 0 1) in hcp Ru"], "definition": "A segregation energy is that of the cell with the guest at a site, less that with it at the reference, 11.8 Å from the fault's middle. A negative one means that the fault binds the guest.", "method": "r²SCAN, with plane waves and PAW, in a fixed periodic cell of 144 sites, in which the faults lie 26 Å apart and the guest 9.4 Å from its images. The learned potential PET-MAD, which knows no charge, relaxed 15 starts, with the guest or its neighbours pushed off each site. r²SCAN relaxed every atom, from each ideal site, keeping each start's symmetry. The plane waves faded out smoothly about a cutoff of 480 eV, with Gaussian smearing of 0.2 eV, and energies are taken to zero width. It was relaxed on 4×4×1 k-points, and its energy is on 7×7×2. The DFT code's search for lower electronic states ran on each final structure, on the coarser mesh, and included magnetic ones. PBEsol and RPBE repeated the main sites as single points on r²SCAN's structures, at 390 and 390 eV. The structures were scaled by 0.996 for PBEsol and 1.011 for RPBE, which brings the pure host to that functional's own volume. There is no spin–orbit coupling, and no vibration or temperature. Neighbours are listed out to 3.22 Å, or to 1.22 times the nearest one's distance if that is more.", "known_errors": "No segregation energy has been checked directly. The changes that they imply in an intrinsic fault's energy missed their check against four measured alloys of Cu and Ag, with 5 to 10% of solute: all fell, as measured, but the median error was 75% (8 mJ/m²), and the three of Cu fell too far. Wider or longer cells, or denser k-meshes, moved the energies of ten substitutional solutes in nonmagnetic elemental metals by 0.005 eV (5%) on average, and at most by 0.02. Larger cells weren't tried in compounds. A search with three times the starts and no symmetry changed one of 13 cases drawn at random, none of them an interstitial, by over 0.01 eV. That was Ni in TiN, by 0.06, which can leave its site in several directions. A metal's expansion is an estimate, corrected by the finer mesh's stress and a guessed stiffness, and can differ by 0.05 Å from its relaxed structure's.", "doubts": ["Some of these results are doubtful; see the notes after them."], "segregation_energy_on_the_site_nearest_the_fault's_middle_eV": {"r2SCAN": -0.106, "PBEsol": 0.115, "RPBE": 0.048}, "sites": [{"height_ang": -1.11, "segregation_energy_eV": {"r2SCAN": -0.106, "PBEsol": 0.115, "RPBE": 0.048}, "r2SCAN": {"without_the_guest": {"stacking": "cubic", "neighbours_ang": "3 Ru at 2.643, 6 Ru at 2.704, 3 Ru at 2.720", "bader_charge_e": -0.01}, "neighbours_ang": "1 Ru at 2.642, 2 Ru at 2.654, 2 Ru at 2.706, 6 Ru at 2.714, 1 Ru at 2.724", "move_off_the_site_ang": 0.02, "bader_charge_e": 0.86, "moment_muB": 2.36, "segregation_on_the_coarser_mesh_eV": -0.092}}, {"height_ang": -3.25, "segregation_energy_eV": {"r2SCAN": -0.033, "PBEsol": -0.023, "RPBE": -0.023}, "r2SCAN": {"without_the_guest": {"stacking": "hexagonal", "neighbours_ang": "3 Ru at 2.627, 3 Ru at 2.643, 6 Ru at 2.704", "bader_charge_e": 0.01}, "neighbours_ang": "2 Ru at 2.620, 2 Ru at 2.625, 2 Ru at 2.633, 6 Ru at 2.694", "move_off_the_site_ang": 0.01, "bader_charge_e": 0.86, "moment_muB": 1.89, "segregation_on_the_coarser_mesh_eV": -0.033}}, {"height_ang": -5.36, "segregation_energy_eV": {"r2SCAN": -0.009}, "r2SCAN": {"without_the_guest": {"stacking": "hexagonal", "neighbours_ang": "3 Ru at 2.627, 3 Ru at 2.648, 6 Ru at 2.704", "bader_charge_e": 0.0}, "neighbours_ang": "3 Ru at 2.605, 3 Ru at 2.644, 6 Ru at 2.695", "move_off_the_site_ang": 0.01, "bader_charge_e": 0.85, "moment_muB": 1.78, "segregation_on_the_coarser_mesh_eV": -0.008}}, {"height_ang": -9.63, "segregation_energy_eV": {"r2SCAN": 0.006}, "r2SCAN": {"without_the_guest": {"stacking": "hexagonal", "neighbours_ang": "6 Ru at 2.643, 6 Ru at 2.704", "bader_charge_e": 0.0}, "neighbours_ang": "6 Ru at 2.632, 6 Ru at 2.696", "move_off_the_site_ang": 0.0, "bader_charge_e": 0.86, "moment_muB": 1.91, "segregation_on_the_coarser_mesh_eV": 0.007}}, {"height_ang": -11.76, "role": "the reference", "stands_at_eV": 0.0, "r2SCAN": {"without_the_guest": {"stacking": "hexagonal", "neighbours_ang": "6 Ru at 2.641, 6 Ru at 2.704", "bader_charge_e": 0.0}, "neighbours_ang": "4 Ru at 2.627, 2 Ru at 2.633, 6 Ru at 2.696", "move_off_the_site_ang": 0.0, "bader_charge_e": 0.85, "moment_muB": 1.86}}], "change_in_the_fault's_energy_for_each_percent_of_those_sites_mJ_per_m2": {"about": "It's an estimate for dilute guests spread at random, with no segregation. One part sums the energies on the 6 atomic planes of Ru nearest the fault, and is uncertain by about 0.9, from the reference alone. The other is from the fault's own stress, as each per cent changes the lattice by −0.022%, taken as alike along all axes.", "r2SCAN": -8.3, "its_parts": {"from_the_sites": -7.5}}, "relaxation_volume_at_the_reference_from_the_cell's_pressure_r2SCAN_ang3": -0.9, "clean_fault_r2SCAN": {"energy_mJ_per_m2": 661, "expansion_along_the_normal_ang": 0.08, "volume_for_each_site_ang3": 13.54}, "perfect_crystal_r2SCAN": {"space_group": "P6_3/mmc (194)", "unstrained_cell_to_which_the_indices_refer": {"a_ang": 2.704, "b_ang": 2.704, "c_ang": 4.263, "alpha": 90.0, "beta": 90.0, "gamma": 120.0}, "bulk_modulus_at_fixed_shape_and_sites_GPa": 338}, "structures_r2SCAN": {"about": "The atoms are those nearest the guest, in Å from it, with z along the fault's normal.", "cell_ang": [[8.113, -4.684, 0.0], [0.0, 9.368, 0.0], [-1.352, -0.781, 25.654]], "at_a_height_of_-1.11_ang": ["Cr 0.000 0.000 0.000", "Ru -1.332 -0.769 -2.148", "Ru 0.013 1.562 -2.146", "Ru 1.359 -0.769 -2.146", "Ru 0.021 -1.560 2.211", "Ru -1.340 0.799 2.211", "Ru -1.359 -2.347 -0.016", "Ru -2.712 -0.003 -0.016", "Ru 1.365 -2.346 -0.016", "Ru -1.349 2.355 -0.016", "Ru 1.355 2.354 -0.016", "Ru 2.716 -0.004 -0.016", "Ru 1.379 0.796 2.209", "Ru 0.014 -3.108 -2.144", "Ru -2.685 1.566 -2.144", "Ru -2.674 -1.544 2.206", "Ru 2.713 1.566 -2.146", "Ru 2.716 -1.544 2.205", "Ru 0.020 3.124 2.205", "Ru 0.012 0.007 -4.256", "Ru -1.341 -0.774 4.343", "Ru 0.010 1.566 4.344", "Ru 1.361 -0.774 4.344", "Ru -1.338 3.911 -2.153", "Ru 2.718 -3.115 -2.153", "Ru -1.322 -3.886 2.213", "Ru -4.026 0.798 2.213", "Ru 4.071 -0.773 -2.153", "Ru 1.366 3.912 -2.153", "Ru 1.365 -3.887 2.212"], "at_the_reference": ["Cr 0.000 0.000 0.000", "Ru 1.343 0.775 2.119", "Ru 0.000 -1.552 2.119", "Ru -1.344 0.776 2.119", "Ru 1.338 0.773 -2.127", "Ru -0.004 -1.553 -2.126", "Ru -1.347 0.773 -2.126", "Ru -1.352 -2.331 -0.004", "Ru -2.695 -0.005 -0.004", "Ru 1.343 2.337 -0.003", "Ru 2.696 -0.005 -0.003", "Ru 1.353 -2.332 -0.003", "Ru -1.343 2.337 -0.003", "Ru 2.702 -1.561 2.123", "Ru -0.001 3.121 2.123", "Ru -2.704 -1.561 2.123", "Ru 2.698 -1.563 -2.130", "Ru -0.005 3.118 -2.130", "Ru -2.707 -1.563 -2.130", "Ru 0.002 0.001 4.247", "Ru -0.004 -0.002 -4.251", "Ru 2.700 3.119 -2.131", "Ru 4.051 0.779 -2.131", "Ru 1.350 -3.903 2.124", "Ru -2.705 3.121 2.124", "Ru -1.352 -3.903 2.124", "Ru -4.056 0.781 2.124", "Ru 1.347 -3.905 -2.131", "Ru -2.709 3.119 -2.131", "Ru 0.000 -4.683 -0.004"]}, "notes_on_the_results": {"doubts": ["In PBEsol the largest moments at the main sites are 0, 0.37 and 0 μB, unlike r²SCAN's, so its energies are of another magnetic state.", "In RPBE the largest moments at the main sites are 0, 1.57 and 0 μB, unlike r²SCAN's, so its energies are of another magnetic state."]}, "run_times": ["r²SCAN relaxation of the perfect crystal, in the DFT code (2 atoms): 19 s on 8 vCPUs (AMD EPYC).", "r²SCAN relaxation of a fault, with single points of it and of the perfect crystal, in the DFT code (12 atoms): 246 s on 16 vCPUs (AMD EPYC).", "a search of a guest's sites and forms on the learned potential PET-MAD (144 atoms): 44 s on 16 vCPUs (Intel Xeon).", "r²SCAN runs of the wide cell without a guest, in the DFT code, 2 runs (144 atoms): 122 to 395 s each on 16 vCPUs (AMD EPYC).", "r²SCAN relaxation and single point of a guest at one site, in the DFT code, 5 runs (144 atoms): 1,625 to 2,192 s each on 32 vCPUs (AMD EPYC, Intel Xeon).", "PBEsol search for the perfect crystal's volume, in the DFT code (2 atoms): 7 s on 8 vCPUs (AMD EPYC).", "PBEsol single points on r²SCAN's structures, in the DFT code, 2 runs (144 atoms): 35 to 64 s each on one H200.", "PBEsol single points on r²SCAN's structures, in the DFT code (144 atoms): 762 s on 32 vCPUs (AMD EPYC).", "RPBE search for the perfect crystal's volume, in the DFT code (2 atoms): 9 s on 8 vCPUs (AMD EPYC).", "RPBE single points on r²SCAN's structures, in the DFT code, 3 runs (144 atoms): 841 to 1,217 s each on 32 vCPUs (AMD EPYC)."]}